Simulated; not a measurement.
{"series": "Scattering at Al3Y(0001), with one point defect in a cell", "what_changes": "the defect", "about": "These values are gathered from the members' own records, and the series may have further members that aren't given here. A pair of members is compared in the methods that have both. The methods disagree on it if two put it in opposite orders, each by more than any stated margin, and it's otherwise too close to tell if one is within that margin. Signs are counted likewise. A percentage is null where the mean size is within the margin. Agreement between methods doesn't show that they're right.", "quantities": [{"quantity": "drift_lost", "methods_and_checks": ["Plane-wave PAW DFT in the DFT code gave the probabilities with which the face reflects each Bloch state at the Fermi level of a half-infinite crystal into each other one. Boltzmann's equation then gave what that costs a current along the face, with the crystal's own band velocities and one mean free path for all states. Nothing is fitted. Structures were relaxed in r²SCAN (with rVV10 under a sheet), in cells about 1 nm wide, but for steps and ordered layers. A learned potential first relaxed any defects and roughness, and annealed or melted any cover that was laid at random, which may have ordered. All methods share those structures. Faces and their endings were chosen by their geometry, and not by their energies. drift_lost is 0 for a face that keeps every electron's velocity along it, and 1 for a diffuse one, and it passes 1 where electrons are turned back. One minus it is the specularity that gives a thick film the same resistivity under Fuchs' boundary condition on this crystal's own Fermi surface. That isn't the one that the free-electron formula would fit, nor the share that keeps its wavevector. The added resistivity times the thickness is for one such face on a film that is much thicker than the mean free path, and doesn't depend on that path. Both are means over the current's directions in the face, unless one is named. A point defect's cross-section is the rise in drift_lost over the flat bare face's, times the area for each defect. The atoms are frozen. Left out are roughness on scales beyond the cell, any conduction by surface states or by a covering layer itself, collisions while an electron lingers at the face, and a thin film's own quantised bands. This method missed its lab check. The main method differed from 14 measured rises in resistivity of thin single-crystal films, of 6 elemental metals, by a factor of 1.8 on average (all too low), with a guessed roughness or cover and the other face diffuse. In the one magnet it was over fourfold too low. It differed from 12 measured effects of covering or roughening a face by a factor of 2.0 on average, and on differences between one metal's covers did hardly better than predicting none. Nearly all of those measurements are from one laboratory. No compound has a firm check. Earlier calculations of scattering at faces missed too. For adsorbates in eight small cells, a cutoff of 570 eV, a thicker slab and a denser self-consistent mesh each moved drift_lost by at most 1.5%, four times the summed k-points by at most 3% (but one bare face's by 7%), and a deeper and finer relaxation by at most 6%. Cells 1.5 times as wide moved it by at most 3% for four rough faces and by +13% for an oxidised one, and raised four lone adsorbates' cross-sections by 0 to 23%. A smearing of 0.2 eV can itself change a face's reflections. Quantum wave packets, in tight-binding models fitted to DFT, were run on wide unrelaxed films 4 to 10 nm thick, with a lifetime of 15 fs. Their rise over the bulk's resistivity was the following multiple of this model's for the same finite film: 1.07 to 1.4 for rough Cu(111) and Cu(100), 1.4 to 1.6 for rough Rh(111), 1.6 to 2.4 for rough Mo(100), 0.8 to 0.9 for flat Cu(111), 1.2 to 1.3 for flat Rh(111), and 1.6 to 1.9 for flat Mo(100). On flat Cu(100) they gave a rise of 2 to 4%, where this model gives under 0.5%."], "members": [{"member": "flat and bare", "r²SCAN": 0.336, "PBEsol": 0.335, "LAK": 0.323}, {"member": "one adsorbed C in the cell", "note": "It has one in each 137 Å². Even the face's atoms over 4.8 Å from the defect moved by 0.51 Å rms, so its cross-section may include a change of the whole cell's reconstruction, and not be a lone defect's.", "r²SCAN": 0.719, "PBEsol": 0.719, "LAK": 0.702}, {"member": "one adsorbed F in the cell", "note": "It has one in each 137 Å². Even the face's atoms over 4.8 Å from the defect moved by 0.24 Å rms, so its cross-section may include a change of the whole cell's reconstruction, and not be a lone defect's.", "r²SCAN": 0.674, "PBEsol": 0.681, "LAK": 0.657}, {"member": "one adsorbed H in the cell", "note": "It has one in each 137 Å².", "r²SCAN": 0.491, "PBEsol": 0.498, "LAK": 0.479}, {"member": "one adsorbed N in the cell", "note": "It has one in each 137 Å². Even the face's atoms over 4.8 Å from the defect moved by 0.30 Å rms, so its cross-section may include a change of the whole cell's reconstruction, and not be a lone defect's.", "r²SCAN": 0.694, "PBEsol": 0.708, "LAK": 0.667}, {"member": "one adsorbed O in the cell", "note": "It has one in each 137 Å². Even the face's atoms over 4.8 Å from the defect moved by 0.17 Å rms, so its cross-section may include a change of the whole cell's reconstruction, and not be a lone defect's.", "r²SCAN": 0.621, "PBEsol": 0.636, "LAK": 0.6}], "agreement": {"margin": 0.02, "all methods": {"on_each_member's_sign": {"agree": 6, "disagree": 0}, "on_each_pair's_order": {"agree": 13, "disagree": 0, "too_close_to_tell": 2}}, "PBEsol against r²SCAN": {"on_each_member's_sign": {"agree": 6, "disagree": 0}, "on_each_pair's_order": {"agree": 13, "disagree": 0, "too_close_to_tell": 2}, "mean_difference": 0.007, "mean_absolute_difference_as_percent_of_the_mean_size": 1.2, "mean_absolute_difference_in_changes_between_members_as_percent_of_their_mean_size": 4.7}, "LAK against r²SCAN": {"on_each_member's_sign": {"agree": 6, "disagree": 0}, "on_each_pair's_order": {"agree": 14, "disagree": 0, "too_close_to_tell": 1}, "mean_difference": -0.0178, "mean_absolute_difference_as_percent_of_the_mean_size": 3.0, "mean_absolute_difference_in_changes_between_members_as_percent_of_their_mean_size": 3.8}}}]}